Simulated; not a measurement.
{"formula": "Na6NpO6", "space_group": "R-3", "property": "refractive index and optical absorption", "method": {"name": "r²SCAN by independent particles, moved to HSE06's gap, without excitons, local fields, phonons or spin–orbit coupling", "program": "dft", "known_error": "We have no test on magnets, and in our tests on 54 other crystals with direct gaps over 1.2 eV, it missed the refractive index measured below the gap by 3% on average."}, "notes": ["In a magnet one shift for all transitions is crude, and those within an ion's own shell, which colour many such crystals, are missing. With Np, spin–orbit coupling could lower the edge by anything from almost nothing to about 1.2 eV, and no value from this spectrum is corrected for that. If p, d or f levels of Np form a band edge, spin–orbit coupling mixes them, which can brighten a weak or forbidden transition, though not one that parity forbids. r²SCAN misplaces the f levels of Np, so the transitions from or to them are unreliable.", "Spin–orbit coupling, which is left out, splits a partly filled f shell, and may change the gap and this spectrum markedly.", "The onsets share the error of HSE06's gap. We have no test on such magnets, and in our tests on four magnetic dioxides of actinides HSE06 missed the measured gap by 0.3 eV on average.", "Coordinates of k are in the reciprocal axes of the conventional cell.", "The remaining notes are on the crystal's structure and ground state.", "A partly filled 5f shell has several states in r²SCAN, and a calculation can end in one that is up to 0.1 eV per atom above the lowest, with another gap and another ranking of the magnetic orders.", "The ground state's moments on neptunium are the spins alone, without the orbital moments that spin–orbit coupling brings. The real moments on neptunium, and their order, may be quite different, or they may vanish.", "r²SCAN puts the filled 5f levels of neptunium too high and the empty ones too low, so the real gap may be much wider than r²SCAN's, as it was by 1.5 to 2 eV in our tests of three dioxides.", "With spin–orbit coupling a gap in r²SCAN is usually too narrow, so it needn't be nearer the real one than the gap without.", "r²SCAN can choose the wrong magnetic order, or give one to a crystal that really has none."], "caution": "The crystal's structure or ground state is in some doubt; see the notes after the results.", "values": {"refractive_index_at_long_wavelengths": 1.73, "electronic_permittivity": 2.98, "refractive_index_at_589_nm": 1.76, "refractive_index_at_589_nm_by_polarisation": {"across c": 1.75, "along c": 1.77}, "birefringence_at_long_wavelengths": 0.018, "birefringence_at_589_nm": 0.02, "abbe_number": 32, "onset_of_direct_absorption_at_1_per_μm_eV": 5.33, "onset_above_band_gap_eV": 1.05, "onset_of_direct_absorption_at_10_per_μm_eV": 5.45, "direct_absorption_at_589_nm_per_μm": 0, "efficiency_of_an_ideal_solar_cell_0.5_μm_thick_by_direct_absorption_percent": 0.0}, "structure": {"cell": {"a": 9.034, "c": 7.638}, "sites": [["Na", "18f", 0.0429, 0.2606, 0.6696], ["Np", "3a", 0, 0, 0], ["O", "18f", 0.0483, 0.2078, 0.159]], "relaxed_in": "r²SCAN", "starting_structure": "a guess, made by putting other elements into another crystal's structure, and relaxing or resizing it with learned potentials"}, "ground_state": {"method": "r²SCAN", "program": "dft", "energy_above_hull_meV_per_atom": 0, "magnetic_order": "ferromagnetic", "kind_of_order_is_decided_in_this_method": false}, "notes_on_the_results": {"notes": ["Every transition is moved up by 2.11 eV, which makes the least direct gap 4.38 eV, as in HSE06. The band gap in HSE06 is 4.28 eV, and without a phonon or the flip of a spin nothing is absorbed between the two.", "The transition across r²SCAN's least direct gap, at the zone-boundary point k = (0.5, 0, 0.5), is forbidden or nearly so: its Kane energy 2|p|²/m is under 0.01 eV. The first transition at that point whose mean Kane energy is 1 eV or more lies 2.62 eV higher.", "Direct absorption that is under 1 per μm, but can still matter in a thick piece, begins at the least direct gap of 4.38 eV.", "The polarisations' onsets lie close together: their spread, from where one reaches 1 per μm to where all do, is 0.04 eV.", "Up to 11 eV, the mean ε₂, smoothed by 0.1 eV, has peaks of 4.0 at 5.8 eV, 4.3 at 7.5 eV and 4.9 at 8.2 eV.", "The remaining notes are on the crystal's structure and ground state.", "The magnetic order is undecided, since the lowest states are too close to rank with confidence.", "The gap depends on the order: in r²SCAN and on the same k-points, another state, with opposed spins and no net moment, has a gap that is 0.05 eV wider."]}, "run_times": {"this_property": ["HSE06 single point with band energies, 2 runs (13 atoms, 54 k-points, bands at 2 k-points, spin-polarised): 80 to 98 s each on 16 vCPUs (AMD EPYC).", "PBEsol+U single point, 2 runs (13 atoms, 3×3×3 k-mesh, spin-polarised): 4 to 5 s each on 4 vCPUs (AMD EPYC).", "PBEsol+U search for the lowest filling of the orbitals (13 atoms, 3×3×3 k-mesh, spin-polarised, light settings): 79 s on 4 vCPUs (AMD EPYC).", "r²SCAN single point with independent-particle optics, 2 runs (13 atoms, 256 k-points, spin-polarised): 20 s (1 k-point for the optics, 31 empty bands) and 2.9 min (52 empty bands, k·p interpolation between the k-points) on 16 vCPUs (AMD EPYC).", "Together these used 1.8 vCPU-hours."]}}